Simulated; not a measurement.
{"formula": "C10H18FNO3", "space_group": "P2_1", "property": "Bader charges", "method": {"name": "r²SCAN+rVV10, with Bader's analysis of the density", "program": "our DFT code", "known_error": "In our tests on over 100 crystals, our DFT code's and VASP's mean charges of an element differed by 0.01 e in the median, and by about 0.3 e at most, in perchlorates, where our DFT code's match a calculation with all the electrons."}, "notes": ["Sites are numbered by element in the order of the structure's list, and are given only where an element's atoms differ by 0.05 e or more.", "A Bader charge is not an oxidation state: in a salt it's usually smaller, and in an alloy it also counts how the atoms share the space.", "Our own script averages the atoms' charges, and gives any maximum of the density on a bond between two like atoms of a non-metal or metalloid to those atoms.", "The remaining notes are on the crystal's structure and ground state.", "In a crystal of molecules, the gap in r²SCAN+rVV10 was typically 35 to 45% narrower than by G₀W₀ in our tests."], "values": {"mean_charges_e": {"C": 0.43, "H": 0.07, "O": -1.21, "N": -1.27, "F": -0.68}, "charges_of_unlike_sites_e": {"C1": 2.14, "C2": 0.35, "C3": -0.01, "C4": 0.01, "C5": 0.46, "C6": 0.34, "C7": -0.03, "C8": 0.5, "C9": -0.02, "C10": 0.56, "H1": 0.09, "H2": 0.01, "H3": 0.03, "H4": 0.02, "H5": 0.02, "H6": 0.03, "H7": 0.02, "H8": 0.04, "H9": 0.08, "H10": 0.02, "H11": 0.02, "H12": 0.09, "H13": 0.03, "H14": 0.62, "H15": 0.03, "H16": 0.02, "H17": 0.04, "H18": 0.05, "O1": -1.16, "O2": -1.28, "O3": -1.18}, "mean_basin_volumes_Å3": {"C": 7.4, "H": 6.3, "O": 15.9, "N": 10.8, "F": 15.5}}, "structure": {"cell": {"a": 7.69, "b": 8.58, "c": 8.249, "beta": 96.82}, "sites": [["C", "2a", 0.0668, 0, 0.2338], ["C", "2a", 0.1188, 0.4335, 0.0171], ["C", "2a", 0.1421, 0.1169, 0.6583], ["C", "2a", 0.2012, 0.5698, 0.1169], ["C", "2a", 0.2123, 0.0965, 0.4953], ["C", "2a", 0.2571, 0.5145, 0.7784], ["C", "2a", 0.2543, 0.2534, 0.4248], ["C", "2a", 0.3487, 0.6481, 0.8739], ["C", "2a", 0.3677, 0.9861, 0.5119], ["C", "2a", 0.3726, 0.6197, 0.0572], ["H", "2a", -0.008, 0.4025, 0.0534], ["H", "2a", 0.0304, 0.1962, 0.6453], ["H", "2a", 0.1019, 0.0047, 0.7033], ["H", "2a", 0.11, 0.6682, 0.1057], ["H", "2a", 0.1386, 0.3282, 0.4146], ["H", "2a", 0.2044, 0.3307, 0.0318], ["H", "2a", 0.2253, 0.5391, 0.2461], ["H", "2a", 0.2443, 0.1648, 0.7475], ["H", "2a", 0.2283, 0.5464, 0.6506], ["H", "2a", 0.2995, 0.2407, 0.3052], ["H", "2a", 0.329, 0.8717, 0.5532], ["H", "2a", 0.3445, 0.4135, 0.7887], ["H", "2a", 0.3575, 0.3087, 0.507], ["H", "2a", 0.3526, 0.8318, 0.1398], ["H", "2a", 0.422, 0.9731, 0.3968], ["H", "2a", 0.468, 0.0334, 0.6037], ["H", "2a", 0.47, 0.5261, 0.0796], ["H", "2a", 0.475, 0.6727, 0.8308], ["O", "2a", 0.0614, 0.0276, 0.3932], ["O", "2a", 0.2015, 0.993, 0.1669], ["O", "2a", 0.4442, 0.7525, 0.1425], ["N", "2a", 0.0956, 0.4747, 0.8447], ["F", "2a", 0.2451, 0.7832, 0.8436]], "relaxed_in": "r²SCAN+rVV10", "starting_structure": "a measured one from the Crystallography Open Database"}, "ground_state": {"method": "r²SCAN+rVV10", "program": "our DFT code", "energy_above_hull_meV_per_atom": 154, "magnetic_order": "none"}, "notes_on_the_results": {"notes": ["The basins leave out 3% of the cell, where the density is under 0.001 electrons per bohr³.", "The remaining notes are on the crystal's structure and ground state.", "Its volume ends 5% smaller than in the measured structure from which it began. The calculation leaves out thermal and zero-point expansion."]}, "run_times": {"this_property": ["Our DFT code, r²SCAN+rVV10 single point with Bader charges (66 atoms, 90 k-points): 48 s on 16 vCPUs (AMD EPYC)."]}}